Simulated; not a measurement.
{"formula": "MgGeSb2", "space_group": "I-42d", "property": "point defect", "of": {"defect": "As on Ge's site"}, "method": {"name": "r²SCAN+rVV10 supercell at one k-point, searched from several starting structures in PBEsol, corrected for its size, and set against HSE06's band edges", "program": "VASP 6.6.1, with our DFT code for the band edges and the permittivity, and pydefect 0.10.1 for the correction"}, "notes": ["Charges from +1 to −1 were calculated, in a supercell of 48 atoms whose images lie 11.8 Å apart. There, at one mean-value k-point, away from Γ, VASP relaxed eleven defect structures with PBEsol, and then, with r²SCAN+rVV10, the best at each charge that the defect held. A relaxation stops, often at its first step in the second functional, once it is predicted to gain under 4 meV more in the first or 8 meV in the second, and that gain is counted. One that runs out of steps may have up to 50 meV left. The size correction (after Kumagai and Oba) uses a static permittivity of 14.1 to 14.9 by axis.", "Only the nearest neighbours are listed, so longer bonds may be left out.", "The remaining notes are on the crystal's structure and ground state.", "Without spin–orbit coupling, a narrow gap in r²SCAN+rVV10 of a compound of Sb, Te, Hg or Tl can be too wide as well as too narrow.", "With spin–orbit coupling a gap in r²SCAN+rVV10 is usually too narrow, so it needn't be nearer the real one than the gap without."], "caution": "Some of these results are doubtful; see the notes after them.", "structure": {"cell": {"a": 6.41, "c": 12.089}, "sites": [["Mg", "4a", 0, 0, 0], ["Ge", "4b", 0, 0, 0.5], ["Sb", "8d", 0.2717, 0.25, 0.125]], "relaxed_in": "r²SCAN+rVV10", "starting_structure": "a calculated one from the Alexandria database"}, "values": {"host_band_gap_eV": 1.0, "stable_charges": [1, 0, -1], "transition_levels": [{"charges": "+1/0", "above_valence_band_eV": 0.54, "below_conduction_band_eV": 0.46}, {"charges": "0/-1", "above_valence_band_eV": 0.86, "below_conduction_band_eV": 0.14}], "formation_energy_with_fermi_level_at_valence_band_top_eV": {"+1": 0.94, "0": 1.48, "-1": 2.33}, "formation_energy_with_fermi_level_in_mid_gap_eV": 1.44, "growth_for_these_energies": {"favours_the_defect": "most", "chemical_potentials_from_elements_at_0_K_eV": {"As": -0.72, "Ge": 0.0}, "in_equilibrium_with": ["the phases into which the crystal would decompose, in its place", "elemental Ge", "elemental Sb", "solid Mg₃Sb₂ from the Materials Project", "solid Mg₃As₂ from the Materials Project"]}, "unpaired_electrons": {"+1": 0, "0": 1, "-1": 0}, "capture_of_a_carrier": {"charge_before": 0, "captures": "hole", "zero_phonon_line_eV": 0.54, "relaxation_energy_eV": 0.09, "mean_phonon_energy_meV": null, "huang_rhys_factor": null, "classical_barrier_to_nonradiative_capture_eV": null, "emission_peak_if_radiative_eV": 0.45, "emission_width_at_300_K_eV": 0.16}}, "ground_state": {"method": "r²SCAN+rVV10", "program": "our DFT code", "energy_above_hull_meV_per_atom": 94, "magnetic_order": "none"}, "notes_on_the_results": {"notes": ["Aligned by the mean electrostatic potential, HSE06's valence-band top lies 0.16 eV below r²SCAN+rVV10's, and its conduction-band bottom 0.10 eV above r²SCAN+rVV10's, whose gap is 0.73 eV with the supercell's settings. These values leave out spin–orbit coupling, which narrows the ground state's gap by 0.16 eV. Unless it is said below, a deep level stays put while those edges move, so its depth changes by that edge's shift.", "At a charge of +1, it has 4 Sb at 2.68 Å, where Ge had 4 Sb at 2.64 Å. At a charge of 0, with one unpaired electron and 73% of the atoms' spin on four Sb and one As, it has 4 Sb at 2.72 Å, where Ge had 4 Sb at 2.64 Å. At a charge of −1, it has 4 Sb at 2.68 to 2.85 Å, where Ge had 4 Sb at 2.64 Å, and lies 0.5 Å off the site.", "These energies put the crystal 94 meV per atom above its competing phases of other formulas, so it is taken as level with them, which narrows the chemical potentials' range or fixes them.", "At a charge of 0 the defect can capture a hole from the valence-band top, which frees 0.54 eV. The atoms then move, by 2.5 amu^½ Å in mass-weighted distance, and give 0.09 eV to phonons, so the emission peaks at 0.45 eV. They relax too little within the cell for the phonons' energy to be told from noise, but by a classical estimate the band is 0.16 eV wide at half its height at 300 K. As it came, that energy is 20 meV, for a Huang–Rhys factor of 4.4, which is only for information. The two states' parabolas cross 0.56 eV up, which is the classical barrier to capture without light. Any error in HSE06's gap passes into these energies. With so little relaxation the barrier can't be told from noise either. In our tests in GaN, this method's emission peaks were 0.15 to 0.9 eV too low.", "These further numbers aren't settled. At a charge of 0 the search for a trapped electron found one that is bound by 0.35 eV, but only 17% of it lies on its leading atom. The distortion that traps the electron costs 0.12 eV, so that its light would peak at 0.53 eV.", "No growth is in equilibrium with so unstable a crystal. Its own atoms' chemical potentials are on average 0.09 eV higher than those that are used, and one element's may be many times that, which would shift the formation energies, but not the levels."], "on_the_method": {"known_error": "Twenty donors' levels were 0.15 eV from measured ones on average, but the seven deeper than 0.1 eV were 0.4 off and the worst 1.4; formation energies were 0.5 eV off for Schottky and Frenkel pairs, nearly all in halides, and a like calculation of neutral oxygen vacancies was 0.8 eV off."}}, "run_times": {"this_property": ["Our DFT code, r²SCAN single point, 2 runs (8 atoms): 8 s (36 k-points) and 11 s (147 k-points) on 4 vCPUs (AMD EPYC).", "Our DFT code, r²SCAN single point with band energies, 2 runs (8 atoms, 5×5×5 k-mesh): 9 s (bands at 7 k-points) and 21 s (bands at 61 k-points) on 4 vCPUs (AMD EPYC).", "Our DFT code, HSE06 single point with band energies (8 atoms, 75 k-points, bands at 3 k-points): 64 s on 16 vCPUs (AMD EPYC).", "Our DFT code, r²SCAN single point with band energies (8 atoms, 75 k-points, bands at 4 k-points): 7 s on 4 vCPUs (AMD EPYC).", "Our DFT code, r²SCAN DFPT Γ-point phonons, permittivity and Born charges with their ground state (8 atoms, 147 k-points, further k-points of its own for the field's response): 59 s on 16 vCPUs (AMD EPYC).", "pydefect, finite-size charge corrections, 15 runs: 2 to 3 s each on 4 vCPUs (AMD EPYC), summing to 36 s.", "Its runs, timed or not, include those on the perfect crystal, and any on an element, but not those behind its hull of competing phases."]}}